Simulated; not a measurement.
{"formula": "CrFeRh", "space_group": "I4mm", "property": "optical response and colour of a metal", "method": {"name": "r²SCAN", "program": "dft", "known_error": "In our tests on 21 metals, its reflectance near 633 nm missed the measured one by 4 percentage points in the median, but by 19 to 28 in copper, TiN and AuAl₂, and in an earlier test by 38 in VN."}, "notes": ["The spectrum is that of independent particles, without local fields or spin–orbit coupling. The free electrons' damping isn't calculated, but taken as 0.1 eV. The transitions between bands are smeared by 0.1 eV, and their lifetimes, which would smooth peaks and dips, are left out.", "A reflectance is a flat surface's at normal incidence, and the colour is that of its mirror reflection in daylight. They and ε are means over polarisations. The film is free-standing and has that mean ε, and the sunlight is AM1.5G. The sphere is far smaller than the wavelength, and a value for a range is a mean over photon energy.", "These are the figures of the magnetic order that is given, and can change much with that order. The plasma energy and colour can be far off if the moments are false.", "The lowest plasmon is taken as the first energy at which ε₁ rises through zero with an ε₂ under 2, or under 5 if that zero is sharp.", "The remaining notes are on the crystal's structure and ground state.", "r²SCAN puts the magnetic metals Cr, Fe and Co too low in energy beside many of their compounds, so one that has been made can seem unstable, most of all where that element is among its competing phases.", "r²SCAN can give a metal moments that are too large, or that the real one lacks, and can choose the wrong order.", "r²SCAN's large moments on Cr made several metals' volumes over 5% too large in our tests."], "caution": "The crystal's structure or ground state is in some doubt; see the notes after the results.", "values": {"unscreened_plasma_energy_of_free_electrons_eV": 1.89, "least_unscreened_plasma_energy_over_polarisations_eV": 1.07, "polarisation_of_plasmon_and_onset": "across c", "lowest_plasmon_eV": null, "interband_onset_eV": null, "reflectance_percent": {"450 nm": 59, "550 nm": 62, "633 nm": 66, "650 nm": 67}, "permittivity_at_633_nm": {"ε1": -6.1, "ε2": 39}, "interband_ε2": {"0.5 eV": 26, "0.75 eV": 38, "1 eV": 53, "1.25 eV": 41, "1.5 eV": 44, "2 eV": 37, "3 eV": 20, "5 eV": 8.2}, "plasmonic_quality_−ε1/ε2_at_633_nm": 0.15, "colour_CIELAB": {"L*": 83, "a*": 3, "b*": 3, "C*": 4}, "sunlight_absorbed_by_an_opaque_piece_percent": 38, "daylight_through_a_10_nm_film_percent": 14, "width_of_hyperbolic_range_eV": 0.0, "absorption_of_a_small_sphere_in_water_um2_per_um3": {"400 to 700 nm": 10, "700 to 1350 nm": 2.4}, "mean_interband_ε2_from_800_to_2500_nm": 41}, "structure": {"cell": {"a": 3.055, "c": 8.607}, "sites": [["Cr", "2a", 0, 0, 0], ["Fe", "2a", 0, 0, 0.3495], ["Rh", "2a", 0, 0, 0.6822]], "relaxed_in": "r²SCAN", "starting_structure": "a calculated one from the Alexandria database"}, "ground_state": {"method": "r²SCAN", "program": "dft", "energy_above_hull_meV_per_atom": 135, "magnetic_order": "antiferromagnetic"}, "notes_on_the_results": {"notes": ["The free electrons' plasma energy is 1.89 eV (2.2 across c and 1.1 along c). The plasmon is given for light polarised across c, where the crystal conducts best. That polarisation's ε₁ first rises through zero at 0.45 eV, but with an ε₂ of 41 that is too damped to count as a plasmon. That polarisation has no plasmon up to 24 eV.", "Up to 8 eV, the mean ε₂ of the transitions between bands has local peaks of 53 at 1.0 eV and 53 at 1.7 eV. For light polarised across c, the ε₂ of the transitions between bands is already over 1 at 0.3 eV, the lowest energy that is looked at, so no onset is given.", "At 633 nm, depending on the polarisation, it reflects 65% across c and 69% along c, a contrast of 4 points.", "The absorption of a small sphere of it in water has no strong, clear peak between 0.5 and 5 eV, but rises to 62 μm² per μm³ by 5 eV. The sphere's plasmon needs ε₁ near −3.5 and a small ε₂.", "From 2.53 eV to 2.70 eV, ε₁ is negative for one polarisation and positive for another, and that is the widest of several such stretches. But to count as hyperbolic it has to be larger in size than ε₂ in both, and no such range is 0.05 eV wide. Within that stretch it comes nearest at 2.60 eV, where ε is −4.1 + 24i across c and 1.9 + 24i along c.", "The remaining notes are on the crystal's structure and ground state.", "The crystal's relaxation moved far from the starting structure.", "The crystal's relaxation began in space group Imm2 with 3 atoms in the primitive cell, and ended within 0.03 Å of the higher symmetry of space group I4mm.", "The ground state leaves out spin–orbit coupling, which is strong on Rh, and can change or remove the moments, and with them the order and any gap."]}, "run_times": {"this_property": ["r²SCAN single point with independent-particle optics (6 atoms, 1,056 k-points, 528-point k-mesh for the optics, 104 bands, k·p interpolation between the k-points, spin-polarised): 3.5 min on 4 vCPUs (AMD EPYC)."]}}